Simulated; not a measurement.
{"formula": "AlN", "space_group": "P6_3mc", "property": "a dopant's or impurity's charge states, levels and formation energy", "of": {"defect": "interstitial Ag"}, "series": ["Guests between the atoms in AlN (P6_3mc)", "Ag between the atoms in different crystals"], "results": {"r²SCAN": {"method": {"name": "r²SCAN supercell at one k-point, searched from several starting structures in PBEsol, corrected for its size, and set against HSE06's band edges, with the energies of the states that are stable or nearly so from a larger supercell of 156 atoms", "program": "VASP 6.6.1 for the supercells and the alignment of the band edges, and our DFT code for the host's permittivities, gap in HSE06 and competing phases, with our own scripts for the search, the relaxations and the size correction", "known_error": "As it's run here, against 10 measured levels of interstitials (all in Si or Ge), this method was 0.08 eV off on average, or 7% of the gap (18% at worst), where guessing mid-gap is 27% off. Any that it didn't find in the gap (2) count as at its edge. That passed our mark. As it's run here, against 33 measured levels of 4d and 5d metals on a site (21 in Si or Ge), this method was 0.18 eV off on average, or 14% of the gap (35% at worst), and mostly too high, where guessing mid-gap is 26% off. Any that it didn't find in the gap (5) count as at its edge. That passed our mark. The tests of the method as it's run here weren't blind: the calculation, and our rules for which values count, were refined after results on those cases had been seen, though nothing was fitted to them. Formation energies were checked only for 8 interstitial 3d metals in Si, and were 0.43 eV (16%) from measured ones on average, and mostly too low.", "formation_energies": "They are VASP's, all lowered by 0.01 eV, which is our DFT code's difference from it on single points at a charge of +1, each with its own elements. That is because VASP's PAW files here are lighter."}, "values": {"host_band_gap_in_HSE06_eV": 5.6, "stable_charges": null, "transition_levels": [{"charges": "+2/+1", "above_valence_band_eV": 0.62, "below_conduction_band_eV": 4.97}, {"charges": "+1/0", "above_valence_band_eV": null, "below_conduction_band_eV": null}, {"charges": "0/-1", "above_valence_band_eV": null, "below_conduction_band_eV": null}], "formation_energy_with_fermi_level_at_valence_band_top_eV": {"+3": 4.47, "+2": 4.33, "+1": 4.96, "0": null, "-1": 14.89, "-2": 20.93, "-3": 27.09}, "formation_energy_with_fermi_level_in_mid_gap_eV": 7.76, "growth_for_these_energies": {"favours_the_defect": "most", "chemical_potentials_from_elements_at_0_K_eV": {"Ag": 0.0}, "in_equilibrium_with": ["elemental Ag"]}, "unpaired_electrons": {"+2": 1, "+1": 0, "0": 1, "-1": 0}}, "bader_charges": {"method": "Bader's partition of r²SCAN's density in our DFT code, on VASP's structures and spins, in units of e. They are usually much smaller than formal charges.", "by_the_cell's_charge": {"+2": {"guest": 0.27, "nearest_neighbours": [{"element": "Al", "count": 2, "mean_charge": 2.49, "in_the_perfect_crystal": 2.5}, {"element": "N", "count": 5, "mean_charge": -2.28, "in_the_perfect_crystal": -2.5}]}, "+1": {"guest": 0.14, "nearest_neighbours": [{"element": "Al", "count": 3, "mean_charge": 2.49, "in_the_perfect_crystal": 2.5}, {"element": "N", "count": 3, "mean_charge": -2.32, "in_the_perfect_crystal": -2.5}]}, "−1": {"guest": -0.98, "nearest_neighbours": [{"element": "Al", "count": 3, "mean_charge": 2.48, "in_the_perfect_crystal": 2.5}, {"element": "N", "count": 1, "mean_charge": -2.34, "in_the_perfect_crystal": -2.5}]}}}, "second_code": {"method": "Our DFT code repeated the stable states in r²SCAN as single points on VASP's structures and spins, with its own PAW files and its own energies of the elements. It then searched each for a lower electronic state, with the spin free and the atoms held. The structures, the band edges, any change in a larger supercell and any hydrogen-like estimate are taken from the first calculation, so those aren't checked. For a localised carrier only the closed shell at its structure was repeated, since its energy is taken from that.", "levels_above_valence_band": {"(+2/+1)": {"VASP_eV": 0.62, "dft_eV": 0.63, "difference_as_percent_of_the_gap": 0.1}}, "formation_energy_from_the_elements_in_mid_gap": {"VASP_eV": 7.76, "dft_eV": 7.76, "difference_as_percent": -0.1}, "search_by_charge": {"+2": "It found no state more than 0.05 eV lower.", "+1": "It found no state more than 0.05 eV lower.", "−1": "It found no state more than 0.05 eV lower."}}, "g0w0": {"method": "Our DFT code ran G₀W₀ from r²SCAN, without spin–orbit coupling, on the host's own cell, with a k-mesh of 5×5×3, and on the defect's closed shells, with the supercell's 64 sites and one k-point. A closed shell's quasiparticle gives the level with the atoms held, and our own code corrects that for the cell's size, taking its charge as a point. VASP's energy of the relaxation that follows is added where an electron leaves, and subtracted where one arrives. A level that takes several electrons at once is the mean of its steps. These levels weren't converged in the cell's size or checked against measurements, and a d or f level can depend strongly on the functional from which G₀W₀ starts.", "host's_gap_eV": 6.4, "levels": {"(+2/+1)": {"r²SCAN's_level_as_percent_of_HSE06's_gap": 11, "G₀W₀'s_level_above_its_valence_band_eV": 0.39, "as_percent_of_its_gap": 6, "steps": [{"from_charge": 1, "to_charge": 2, "G₀W₀'s_level_with_the_atoms_held_eV": -0.32, "r²SCAN's_relaxation_energy_eV": 0.4, "change_in_a_larger_supercell_eV": 0.3}]}}}}, "HSE06": {"method": {"name": "HSE06 supercell at one k-point, with the atoms relaxed from where r²SCAN left them after a search in PBEsol, and also from where the other hybrid did, and corrected for its size, with r²SCAN's changes of energy in a larger supercell of 156 atoms", "program": "Our DFT code, after the semilocal runs in VASP 6.6.1, with our own scripts for the search, the relaxations and the size correction", "known_error": "As it's run here, against 9 measured levels of interstitials (all in Si or Ge), this method was 0.13 eV off on average, or 12% of the gap (28% at worst), where guessing mid-gap is 26% off. Any that it didn't find in the gap (2) count as at its edge. That missed our pass mark, since it lacked over a fifth of the levels. It gave no value for 1 more. As it's run here, against 33 measured levels of 4d and 5d metals on a site (21 in Si or Ge), this method was 0.12 eV off on average, or 10% of the gap (32% at worst), and mostly too high, where guessing mid-gap is 26% off. Any that it didn't find in the gap (6) count as at its edge. That passed our mark. The tests of the method as it's run here weren't blind: the calculation, and our rules for which values count, were refined after results on those cases had been seen, though nothing was fitted to them."}, "values": {"host_band_gap_eV": 5.6, "stable_charges": [2, 1, -1], "further_charges_may_be_stable": true, "transition_levels": [{"charges": "+2/+1", "above_valence_band_eV": 0.34, "below_conduction_band_eV": 5.25}, {"charges": "+1/-1", "above_valence_band_eV": 4.94, "below_conduction_band_eV": 0.65}]}}, "DD-RSH-CAM": {"method": {"name": "DD-RSH-CAM supercell at one k-point, with the atoms relaxed from where r²SCAN left them after a search in PBEsol, and corrected for its size, with r²SCAN's changes of energy in a larger supercell of 156 atoms", "program": "Our DFT code, after the semilocal runs in VASP 6.6.1, with our own scripts for the search, the relaxations and the size correction", "known_error": "As it's run here, against 9 measured levels of interstitials (all in Si or Ge), this method was 0.23 eV off on average, or 20% of the gap (54% at worst), and mostly too high, where guessing mid-gap is 26% off. Any that it didn't find in the gap (2) count as at its edge. That missed our pass mark, since it lacked over a fifth of the levels. It gave no value for 1 more. As it's run here, against 31 measured levels of 4d and 5d metals on a site (21 in Si or Ge), this method was 0.17 eV off on average, or 13% of the gap (32% at worst), and mostly too high, where guessing mid-gap is 25% off. Any that it didn't find in the gap (6) count as at its edge. That passed our mark. It gave no value for 2 more. The tests of the method as it's run here weren't blind: the calculation, and our rules for which values count, were refined after results on those cases had been seen, though nothing was fitted to them."}, "values": {"host_band_gap_eV": 6.4, "stable_charges": [3, 2, 1, 0, -1], "transition_levels": [{"charges": "+3/+2", "above_valence_band_eV": 0.23, "below_conduction_band_eV": 6.17}, {"charges": "+2/+1", "above_valence_band_eV": 0.93, "below_conduction_band_eV": 5.47}, {"charges": "+1/0", "above_valence_band_eV": 5.63, "below_conduction_band_eV": 0.76}, {"charges": "0/-1", "above_valence_band_eV": 5.67, "below_conduction_band_eV": 0.72}], "capture_of_a_carrier": {"charge_before": 2, "captures": "electron", "zero_phonon_line_eV": 5.47, "relaxation_energy_eV": 0.86, "mean_phonon_energy_meV": 68, "huang_rhys_factor": 12.5, "classical_barrier_to_nonradiative_capture_eV": 6.22, "emission_peak_if_radiative_eV": 4.61, "emission_width_at_300_K_eV": 0.61}}}}, "agreement": "The functionals HSE06 and DD-RSH-CAM agree that this defect can turn positive (a donor level) or negative (an acceptor level), but not on its charges: in HSE06 it is stable at a charge of +2, +1 and −1; in DD-RSH-CAM at +3, +2, +1, 0 and −1. A level counts here however deep it is, and needn't dope the crystal. Further charges may be stable in HSE06. The defect has no settled list of charges in r²SCAN. The one level that can be compared is (+2/+1): r²SCAN, HSE06 and DD-RSH-CAM put it 11%, 6% and 15% of the way up their gaps, and differ by 9% of the gap. Levels that aren't settled in r²SCAN are left out of this comparison, and may differ more. These results aren't independent: the hybrids start from r²SCAN's structures and spins, or from each other's, and try no other charge, and r²SCAN takes HSE06's band edges.", "formation_energy_from_the_elements_in_mid_gap": {"about": "The guest comes from its element at 0 K, and any atom that it replaces returns to its own, so no compound limits their chemical potentials. The Fermi level is in the middle of HSE06's gap, and each method has its own lowest charge there. The elements have r²SCAN's structures and magnetic orders in each method, but for weak moments and moves worth under 0.05 eV, and any change that r²SCAN found in a larger supercell is added in each. Unless it's noted otherwise, the r²SCAN and rev-vdW-DF2 values are VASP's, shifted by our DFT code's difference from it on single points in r²SCAN. The HSE06 value comes from the same code and supercells as its levels, with no dispersion forces. The rev-vdW-DF2 value comes from single points in VASP on r²SCAN's structures and spins, at each charge within 0.5 eV of the lowest in r²SCAN. HSE06's and rev-vdW-DF2's formation energies haven't been checked against measurements.", "r²SCAN": {"program": "VASP, shifted towards our DFT code", "charge": 1, "energy_eV": 7.76}, "HSE06": {"program": "our DFT code", "charge": 1, "energy_eV": 7.67, "by_charge_with_fermi_level_at_valence_band_top_eV": {"+2": 4.53, "+1": 4.87, "−1": 14.76}}, "rev-vdW-DF2": {"program": "VASP, shifted towards our DFT code", "charge": 1, "energy_eV": 7.73}, "agreement": {"on_the_sign": "they agree", "spread_eV": 0.09, "spread_as_percent_of_the_mean_size": 1}}, "explaining_quantities": {"about": "These are for the first supercell, and the charges that came out stable, except those whose energy is only an estimate. Each functional relaxes from the last one's structure, and stops once it's predicted to gain under 8 meV more (16 in r²SCAN, after its first step), so distances may be a few hundredths of an Å off its own minimum, or still the last one's. One k-point can split bonds that should be equal, by as much as 6% for a soft centre in a narrow gap, and so a splitting of that size doesn't show a real distortion. A guest's move off its site may be false too. Orbitals are Kohn–Sham ones at the supercell's one k-point, which misses the band edges, and count from that functional's own valence-band top with no correction for the cell's charge, so they aren't transition levels. The nearest atoms needn't all be bonded.", "host_band_edges_on_r²SCAN's_structure_with_the_mean_potentials_aligned": {"r²SCAN": {"valence_band_top_eV": 0.0, "conduction_band_bottom_eV": 4.91}, "HSE06": {"valence_band_top_eV": -0.65, "conduction_band_bottom_eV": 4.95}}, "host_static_permittivity_in_r²SCAN_principal_values": [7.8, 7.8, 9.2], "r²SCAN": {"moments_and_shares": "within VASP's atomic spheres", "by_charge": {"+2": {"is_settled": false, "nearest_atoms_Å": {"N": [2.05, 2.28, 2.29, 2.47, 2.48], "Al": [2.27, 2.49, 2.51, 2.54, 2.54]}, "largest_move_of_a_host_atom_Å": 1.07, "the_cell's_moment_μB": 1, "moment_on_the_guest_μB": 0.14, "highest_filled_orbital": {"eV": 0.06, "percent_on_the_guest": 29}, "lowest_empty_orbital": {"eV": 0.53, "percent_on_the_guest": 24}}, "+1": {"is_settled": false, "nearest_atoms_Å": {"N": [2.05, 2.28, 2.32], "Al": [2.23, 2.46, 2.49]}, "largest_move_of_a_host_atom_Å": 1.12, "the_cell's_moment_μB": 0, "highest_filled_orbital": {"eV": 0.17, "percent_on_the_guest": 23}, "lowest_empty_orbital": {"eV": 4.93, "percent_on_the_guest": 33}}, "0": {"is_settled": false, "nearest_atoms_Å": {"N": [2.08, 2.48, 2.53], "Al": [2.22, 2.42, 2.43]}, "largest_move_of_a_host_atom_Å": 1.06, "percent_of_the_trapped_carrier_on_the_guest": 40}, "-1": {"is_settled": false, "nearest_atoms_Å": {"N": [2.07], "Al": [2.19, 2.4, 2.4]}, "largest_move_of_a_host_atom_Å": 1.07, "the_cell's_moment_μB": 0, "highest_filled_orbital": {"eV": 3.53, "percent_on_the_guest": 38}, "lowest_empty_orbital": {"eV": 5.45, "percent_on_the_guest": 22}}}}, "HSE06": {"moments_and_shares": "Hirshfeld's and Voronoi's, in our DFT code", "by_charge": {"+2": {"nearest_atoms_Å": {"N": [2.04, 2.27, 2.29, 2.45, 2.45], "Al": [2.29, 2.49, 2.51, 2.53, 2.54]}, "largest_move_of_a_host_atom_Å": 1.07, "the_cell's_moment_μB": 1, "moment_on_the_guest_μB": 0.15, "highest_filled_orbital": {"eV": 0.04, "percent_on_the_guest": 18}, "lowest_empty_orbital": {"eV": 1.32, "percent_on_the_guest": 16}}, "+1": {"nearest_atoms_Å": {"N": [2.04, 2.27, 2.31], "Al": [2.25, 2.48, 2.5]}, "largest_move_of_a_host_atom_Å": 1.13, "the_cell's_moment_μB": 0, "highest_filled_orbital": {"eV": 0.17, "percent_on_the_guest": 15}, "lowest_empty_orbital": {"eV": 5.88, "percent_on_the_guest": 17}}, "-1": {"nearest_atoms_Å": {"N": [2.04], "Al": [2.22, 2.4, 2.4]}, "largest_move_of_a_host_atom_Å": 1.07, "the_cell's_moment_μB": 0, "highest_filled_orbital": {"eV": 3.86, "percent_on_the_guest": 26}, "lowest_empty_orbital": {"eV": 6.16, "percent_on_the_guest": 12}}}}, "DD-RSH-CAM": {"moments_and_shares": "Hirshfeld's and Voronoi's, in our DFT code", "by_charge": {"+3": {"nearest_atoms_Å": {"N": [2.19, 2.23, 2.23, 2.44, 2.59, 2.59], "Al": [2.49, 2.49, 2.5, 2.52, 2.73, 2.74]}, "largest_move_of_a_host_atom_Å": 0.94, "the_cell's_moment_μB": 2, "moment_on_the_guest_μB": 0.21, "highest_filled_orbital": {"eV": -0.15, "percent_on_the_guest": 8}, "lowest_empty_orbital": {"eV": 2.65, "percent_on_the_guest": 13}}, "+2": {"nearest_atoms_Å": {"N": [2.06, 2.28, 2.29, 2.43, 2.44], "Al": [2.29, 2.5, 2.5, 2.5, 2.51]}, "largest_move_of_a_host_atom_Å": 1.07, "the_cell's_moment_μB": 1, "moment_on_the_guest_μB": 0.12, "highest_filled_orbital": {"eV": -0.01, "percent_on_the_guest": 15}, "lowest_empty_orbital": {"eV": 2.61, "percent_on_the_guest": 14}}, "+1": {"nearest_atoms_Å": {"N": [2.05, 2.27, 2.31], "Al": [2.24, 2.48, 2.5]}, "largest_move_of_a_host_atom_Å": 1.13, "the_cell's_moment_μB": 0, "highest_filled_orbital": {"eV": 0.15, "percent_on_the_guest": 12}, "lowest_empty_orbital": {"eV": 6.86, "percent_on_the_guest": 14}}, "0": {"nearest_atoms_Å": {"N": [2.08, 2.47, 2.51, 2.57, 2.58], "Al": [2.23, 2.42, 2.44]}, "largest_move_of_a_host_atom_Å": 1.05, "the_cell's_moment_μB": 1, "moment_on_the_guest_μB": 0.25, "highest_filled_orbital": {"eV": 4.58, "percent_on_the_guest": 26}, "lowest_empty_orbital": {"eV": 6.56, "percent_on_the_guest": 21}}, "-1": {"nearest_atoms_Å": {"N": [2.05], "Al": [2.2, 2.4, 2.4]}, "largest_move_of_a_host_atom_Å": 1.08, "the_cell's_moment_μB": 0, "highest_filled_orbital": {"eV": 4.13, "percent_on_the_guest": 27}, "lowest_empty_orbital": {"eV": 7.12, "percent_on_the_guest": 10}}}}}, "structure": {"host": {"relaxed_in": "r²SCAN", "relaxed_by": "our DFT code", "cell": {"a": 3.107, "c": 4.979}, "sites": [["Al", "2b", "1/3", "2/3", 0], ["N", "2b", "1/3", "2/3", 0.3816]], "starting_structure": "a measured one from the Crystallography Open Database"}, "defect_in_r²SCAN": {"supercell_vectors_Å": [[7.768, 2.691, -4.979], [-1.554, 8.072, -4.979], [7.768, 2.691, 4.979]], "the_16_nearest_atoms_from_the_guest_by_charge_Å": {"+2, not settled": [["N", 0.02, -1.07, 1.74], ["Al", 0.01, -1.13, -1.97], ["N", -1.58, -0.11, -1.64], ["N", 1.61, -0.12, -1.63], ["N", -1.55, 1.64, 1.02], ["N", 1.58, 1.62, 1.02], ["Al", -1.67, -0.12, 1.84], ["Al", 1.7, -0.13, 1.84], ["Al", 1.62, 1.7, -0.96], ["Al", -1.6, 1.72, -0.97], ["N", 0.02, 2.55, -1.5], ["Al", 0.03, 2.55, 1.61], ["N", 0.02, -2.91, -1.63], ["Al", 0.02, -2.91, 1.69], ["Al", -3.08, -1.02, -0.91], ["N", -3.08, -1.02, 1.01]], "+1, not settled": [["N", 0.03, -0.89, 1.85], ["Al", 0.03, -0.98, -2.0], ["N", -1.57, 0.05, -1.66], ["N", 1.62, 0.04, -1.66], ["Al", -1.64, 0.05, 1.84], ["Al", 1.69, 0.04, 1.84], ["N", -1.55, 1.81, 1.03], ["N", 1.59, 1.78, 1.02], ["Al", -1.57, 1.86, -0.95], ["Al", 1.61, 1.83, -0.94], ["N", 0.03, 2.7, -1.49], ["Al", 0.04, 2.7, 1.61], ["N", 0.04, -2.76, -1.67], ["Al", 0.03, -2.72, 1.74], ["Al", -3.06, -0.85, -0.91], ["N", -3.07, -0.85, 1.02]], "0, not settled": [["N", 0.01, -0.86, 1.89], ["Al", 0.03, -0.88, -2.04], ["Al", -1.65, 0.08, 1.77], ["Al", 1.68, 0.07, 1.76], ["N", -1.66, 0.1, -1.84], ["N", 1.72, 0.09, -1.85], ["N", 1.59, 1.83, 0.96], ["Al", 1.56, 1.81, -1.03], ["N", -1.56, 1.85, 0.96], ["Al", -1.54, 1.83, -1.04], ["Al", 0.03, 2.73, 1.53], ["Al", 0.03, -2.68, 1.68], ["N", 0.02, 2.75, -1.6], ["N", 0.03, -2.72, -1.79], ["Al", -3.06, -0.81, -1.0], ["N", -3.09, -0.81, 0.94]], "-1, not settled": [["N", 0.0, -0.73, 1.94], ["Al", 0.02, -0.63, -2.1], ["Al", -1.65, 0.23, 1.72], ["Al", 1.66, 0.21, 1.72], ["Al", 1.49, 1.85, -1.08], ["Al", -1.48, 1.88, -1.08], ["N", -1.75, 0.24, -2.02], ["N", 1.59, 1.97, 0.93], ["N", -1.58, 2.0, 0.94], ["N", 1.8, 0.23, -2.02], ["Al", 0.03, -2.53, 1.65], ["N", 0.03, -2.54, -1.86], ["Al", 0.02, 2.87, 1.47], ["N", 3.1, -0.69, 0.87], ["N", -3.1, -0.68, 0.89], ["Al", -3.07, -0.67, -1.08]]}}}, "notes": {"on all the methods": ["Charges from +3 to −3 were calculated, in a supercell of 64 atoms whose images lie 9.6 Å apart. There, at one mean-value k-point, away from Γ, VASP relaxed 91 defect structures with PBEsol, and then, with r²SCAN, the best at each charge that the defect held. A relaxation stops, often at its first step in the second functional, once it is predicted to gain under 4 meV more in the first or 8 meV in the second (16 after its first step), and that gain is counted. One that runs out of steps may have up to 50 meV left. The size correction (after Kumagai and Oba) uses a static permittivity of 7.8 to 9.2 by axis. Of the structures in PBEsol, 48 began from random places, at charges of +3, +2, +1 and −1. Where PBEsol left other forms near the best there, the lowest few were relaxed in r²SCAN too. Last, seven in PBEsol began from the best structure of a nearby charge. That stage, with its finds carried to nearby charges, lowered the first supercell's own state by 0.63 eV at +1, 1.06 eV at 0, 0.91 eV at −1, 0.78 eV at −2 and 0.54 eV at −3. Since the first supercell's size can decide between close structures, two more of them, at charges of +2 and −1, were relaxed in r²SCAN in a larger one too. So was one that came of relaxing a winner's structure at a nearby charge in the first supercell, at a charge of +3. For the charge +2 such a structure lies 0.53 eV (10% of HSE06's gap) below the earlier choice there, and 0.19 eV below it in the first supercell. It takes that one's place in both cells. A structure that was replaced didn't go on to the hybrids, in which it could be the lower.", "Only its likeliest places and some random ones were calculated, so a lower one may have been missed.", "A guest that takes a host atom's site, and leaves that atom between the others, can count as this defect too, but the search often misses such forms. The values aren't compared with those of the two as separate defects, which may cost less.", "Only the nearest neighbours are listed, so longer bonds may be left out.", "Every value leaves out spin–orbit coupling, which in r²SCAN hardly changes the host's gap.", "The host was relaxed with its symmetry kept. On a coarser k-mesh that both codes took, VASP's gap with the supercell's PAW files differs from our DFT code's in HSE06 by −0.013 eV (−0.2%), and in DD-RSH-CAM by −0.056 eV (−0.9%). The conduction-band bottom is set by our DFT code's gap, so depths below it from VASP's cells would change by as much against VASP's own.", "DD-RSH-CAM's share of exact exchange comes from the electronic permittivity in r²SCAN, and wasn't made self-consistent. Fitted to the screening in the random-phase approximation on r²SCAN's bands, its inverse range is 1.43 Å⁻¹.", "The search can still miss a lower structure. In 91 settled defects of a random sample, twelve further random starting structures at each charge that they held lowered the least energy at some Fermi level by over 0.1 eV in 11, in r²SCAN's first supercell. The median of those falls was 0.4 eV (17% of the gap), and the largest 1.9 eV. Counting unstable charges too, 27 of 424 states fell by over 0.1 eV. This record's values include no such further random structures.", "To scale any error here, 0.1 eV is 1.8% of this crystal's gap in HSE06. The tests and other runs of ours that the methods' notes cite mostly used earlier builds of the programs."], "on r²SCAN": ["Aligned by the mean electrostatic potential, HSE06's valence-band top lies 0.65 eV below r²SCAN's, and its conduction-band bottom 0.04 eV above r²SCAN's, whose gap is 4.91 eV with the supercell's settings. Unless it is said below, a deep level stays put while those edges move, so its depth changes by that edge's shift.", "With r²SCAN, VASP also relaxed the states that are stable or nearly so in a larger supercell, of 156 atoms whose images lie 12.3 Å apart, and corrected them likewise. That changed their energies by +0.08 eV at +3, −0.01 eV at +2, +0.29 eV at +1, +0.31 eV at 0 with the electron trapped and +0.38 eV at −1. The results include those changes, while the structures and the relaxation that follows a capture are the first cell's. Any other charge takes the change of the nearest one that was repeated without a trapped carrier, or of that one's earlier structure where the larger cell chose another. Counting from the valence-band top, and with the structures that the larger cell chose, the first cell alone gave (+2/+1) at 0.32 eV; (+1/0) at 4.34 eV; (0/−1) unsettled at 5.50 eV. Not all of that is settled. A still larger cell might move (+2/+1) and the formation energy by up to as much again, either way.", "The charges' crossing (+1/−1) lies 4.97 eV above the valence-band top.", "At a charge of +1, it has 3 N at 2.05 to 2.32 Å and 3 Al at 2.23 to 2.49 Å, and one Al atom has moved 1.1 Å away from it. At a charge of +2, with one unpaired electron and 54% of the atoms' spin on one N and one Ag, it has 5 N at 2.05 to 2.48 Å and 2 Al at 2.27 to 2.49 Å, and one Al atom has moved 1.1 Å away from it. At a charge of −1, it has 1 N at 2.07 Å and 3 Al at 2.19 to 2.40 Å, and one N atom has moved 1.1 Å away from it. At a charge of 0 the defect has the localised electron. 40% of its orbital is on one Ag, with 34% in all on three N nearby. The Ag's 5 bonds to N, of 2.05 to 2.60 Å, lengthen by between 0.01 and 0.20 Å.", "The following capture's numbers are only for information, and aren't settled, since the energy of one of its two charges isn't. At a charge of 0 the defect can capture a hole from the valence-band top, which frees 4.37 eV. The atoms then move, by 1.6 amu^½ Å in mass-weighted distance, and give 1.02 eV to phonons, so the emission peaks at 3.35 eV. Of that relaxation, 0.27 eV is the correction for the cell's size, mostly for the ions' polarisation beyond it. The motion and its forces are only those within the cell. By the forces that set off that motion, the phonons' mean energy is 75 meV, and so the Huang–Rhys factor is 14. That makes the band 0.65 eV wide at half its height in the cold, and 0.69 eV at 300 K. The two states' parabolas cross 2.8 eV up, which is the classical barrier to capture without light. Any error in HSE06's gap passes into these energies.", "Where Ag has a partly filled d or f shell, its levels are less sure, since r²SCAN misplaces such a shell.", "At a charge of 0 the electron settles deeply on Ag, whose empty levels r²SCAN may put far too low, so that charge's energy and levels aren't settled.", "These numbers aren't settled, and are only for information. The charges that came out stable are +2, +1, 0 and −1. With the Fermi level at the valence-band top, the formation energy came out at 9.33 eV at a charge of 0. A localised carrier's energy is from an orbital of the distorted cell without it, and moves with its band edge from r²SCAN to HSE06. Counted from the valence-band top, the runs put the level (+1/0) at 4.37 eV and the level (0/−1) at 5.57 eV.", "At a charge of +3, where it isn't stable, the last carriers may be the band's own, which only so small a cell holds near the defect. The size correction reaches 3.0 eV in the first supercell, so the energy at a charge of +3 and +2 is less sure. The level (+2/+1) lies inside r²SCAN's own valence band, and would leave the gap if it moved with that edge to HSE06's. HSE06 often makes so wide a gap too narrow, by a few tenths of an eV or, in the widest, by over 2 eV, so levels may lie further from one edge or both than is given, and one just inside the true gap may be missed. The edges' error also passes into the formation energies of charged states, and of those with a shallow or localised carrier.", "The chemical potentials rest on energies at 0 K in r²SCAN, by our DFT code, of the elements, the host and any competing phases, each relaxed within its symmetry and searched for lower magnetic states in small cells. Those phases were picked from lists of known and predicted crystals by earlier calculations and learned potentials' estimates, so one may have been missed. Unmeasured cells that seem to be only the host with a little of the guest weren't counted."], "on HSE06": ["Our DFT code then relaxed the perfect cell and nine of the defect's structures in HSE06, on the same lattice. The perfect cell's atoms hardly moved. The valence-band top and the gap of 5.60 eV are HSE06's by our DFT code for the crystal's own cell, whose atoms were relaxed likewise, but on a k-mesh and with its symmetry kept. That hardly changed the gap.", "At each structure's end our DFT code searched for a lower electronic state, with the net spin free. The atoms were held in that search, so it can miss a state that is lower only once they have moved. For the states that count it found none more than 0.03 eV lower.", "At a charge of −3 the defect was also relaxed from the structure and spin that it has in DD-RSH-CAM, which gave the state that counts, whose gain on relaxing is from there.", "With r²SCAN, VASP also relaxed the states that are stable or nearly so in a larger supercell, of 156 atoms whose images lie 12.3 Å apart, and corrected them likewise. That changed their energies by +0.08 eV at +3, −0.01 eV at +2, +0.29 eV at +1, +0.31 eV at 0 and +0.38 eV at −1. HSE06 wasn't run in that cell, and its energies at those charges are given the same changes. A still larger cell might move a level by up to as much again, either way. Any other charge takes the change of the nearest one that was repeated without a trapped carrier, or of that one's earlier structure where the larger cell chose another. Where its own electron is spread and not trapped, that state takes the change of the one without it.", "As the Fermi level rises through the gap, the defect's charge goes from +2 to +1, then −1. (+2/+1) lies 0.34 eV above the valence-band top and 5.25 eV below the conduction-band bottom. (+1/−1) lies 4.94 eV above the valence-band top and 0.65 eV below the conduction-band bottom. It takes more than one electron at once, but there the charge 0 lies 0.01 eV higher, so near that a negative U isn't shown.", "Counting from the valence-band top, the study from r²SCAN's energies, in the same gap, has (+2/+1) at 0.63 eV; (+1/0) at 4.37 eV; (0/−1) unsettled at 5.57 eV. That study's energy at a charge of 0 isn't plain r²SCAN's, whose self-interaction tends to spread a carrier. The trapped electron's energy is taken from its orbital, as calculated in the same structure without that carrier. Not all of that study's levels are settled.", "At a charge of +1, it has 3 N at 2.04 to 2.31 Å and 2 Al at 2.25 to 2.48 Å, and one Al atom has moved 1.1 Å away from it. At a charge of +2, with one unpaired electron and 40% of the atoms' spin on one N, it has 5 N at 2.04 to 2.45 Å and 1 Al at 2.29 Å, and one Al atom has moved 1.1 Å away from it. At a charge of −1, it has 1 N at 2.04 Å and 3 Al at 2.22 to 2.40 Å, and one N atom has moved 1.1 Å away from it.", "At a charge of −3 it can rearrange, but the best such structure that was found misses being stable by 0.69 eV where it comes nearest: it has 1 N at 2.08 Å and 3 Al at 2.18 to 2.46 Å, and one Al atom has moved 1.3 Å away from it.", "The defect's own relaxation in HSE06 gained 0.01 eV at +3, 0.02 eV at +2, 0.01 eV at +1, 0.01 eV at 0, 0.01 eV at −1, 0.01 eV at −2 and 0.01 eV at −3. With self-interaction taken out, the study in r²SCAN traps an electron 1.23 eV from the conduction-band bottom, at a charge of 0. Methods can differ by half an eV or more on such a carrier, even on one structure.", "The following capture's numbers are only for information, and aren't settled, since one of its two states isn't counted as stable. At a charge of −1 the defect can capture a hole from the valence-band top, which frees 4.93 eV. The atoms then move, by 2.4 amu^½ Å in mass-weighted distance, and give 0.88 eV to phonons, so the emission peaks at 4.06 eV. Of that relaxation, 0.24 eV is the correction for the cell's size, mostly for the ions' polarisation beyond it. The motion and its forces are only those within the cell. By the forces that set off that motion, the phonons' mean energy is 71 meV, and so the Huang–Rhys factor is 12. That makes the band 0.59 eV wide at half its height in the cold, and 0.63 eV at 300 K. The two states' parabolas cross 4.7 eV up, which is the classical barrier to capture without light. Any error in HSE06's gap passes into these energies. This capture is at the level (0/−1), 4.93 eV above the valence-band top and 0.66 eV below the conduction-band bottom. That isn't among the levels above, since the state at a charge of 0 misses being stable by 0.01 eV where it comes nearest. In that state, with one unpaired electron and 46% of the atoms' spin on one Ag and two N, it has 2 N at 2.07 to 2.48 Å and 3 Al at 2.24 to 2.44 Å, and one Al atom has moved 1.1 Å away from it.", "Where Ag has a partly filled d or f shell, its levels are less sure, since its starting structures and spins come from semilocal functionals, and a hybrid too can misplace such a shell.", "HSE06 often makes so wide a gap too narrow, by a few tenths of an eV or, in the widest, by over 2 eV, so levels may lie further from one edge or both than is given, and one just inside the true gap may be missed.", "The search can miss holes that are trapped on separate anions, and the hybrid was given a further start for them only where its notes say so, on one choice of atoms. So a state with several holes may lie lower than any here, by some tenths of an eV or more, which would move or add levels on the valence band's side."], "on DD-RSH-CAM": ["Our DFT code then relaxed the perfect cell and nine of the defect's structures in DD-RSH-CAM, on the same lattice. The perfect cell's atoms hardly moved. The valence-band top and the gap of 6.40 eV are DD-RSH-CAM's by our DFT code for the crystal's own cell, whose atoms were relaxed likewise, but on a k-mesh and with its symmetry kept. That hardly changed the gap. DD-RSH-CAM's share of exact exchange falls from 100% at short range to 24% at long range, which is the inverse of the crystal's electronic permittivity, and is half way between at 0.3 Å.", "At each structure's end our DFT code searched for a lower electronic state, with the net spin free. The atoms were held in that search, so it can miss a state that is lower only once they have moved. For the states that count it found none more than 0.03 eV lower.", "With r²SCAN, VASP also relaxed the states that are stable or nearly so in a larger supercell, of 156 atoms whose images lie 12.3 Å apart, and corrected them likewise. That changed their energies by +0.08 eV at +3, −0.01 eV at +2, +0.29 eV at +1, +0.31 eV at 0 and +0.38 eV at −1. DD-RSH-CAM wasn't run in that cell, and its energies at those charges are given the same changes. A still larger cell might move a level by up to as much again, either way. Any other charge takes the change of the nearest one that was repeated without a trapped carrier, or of that one's earlier structure where the larger cell chose another. Where its own electron is spread and not trapped, that state takes the change of the one without it.", "As the Fermi level rises through the gap, the defect's charge goes from +3 to +2, then +1, then 0, then −1. (+3/+2) lies 0.23 eV above the valence-band top and 6.17 eV below the conduction-band bottom. (+2/+1) lies 0.93 eV above the valence-band top and 5.47 eV below the conduction-band bottom. (+1/0) lies 5.63 eV above the valence-band top and 0.76 eV below the conduction-band bottom. (0/−1) lies 5.67 eV above the valence-band top and 0.72 eV below the conduction-band bottom.", "Counting from the valence-band top, the study from r²SCAN's energies, in HSE06's gap of 5.6 eV, has (+2/+1) at 0.63 eV; (+1/0) at 4.37 eV; (0/−1) unsettled at 5.57 eV. That puts (+2/+1) 4.97 eV and (+1/0) 1.23 eV below HSE06's conduction-band bottom. That study's energy at a charge of 0 isn't plain r²SCAN's, whose self-interaction tends to spread a carrier. The trapped electron's energy is taken from its orbital, as calculated in the same structure without that carrier. Not all of that study's levels are settled.", "At a charge of +1, it has 3 N at 2.05 to 2.31 Å and 2 Al at 2.24 to 2.48 Å, and one Al atom has moved 1.1 Å away from it. At a charge of +2, with one unpaired electron and 51% of the atoms' spin on one N, it has 5 N at 2.06 to 2.44 Å and 4 Al at 2.29 to 2.50 Å, and one Al atom has moved 1.1 Å away from it. At a charge of 0, with one unpaired electron and 46% of the atoms' spin on one Ag and two N, it has 3 N at 2.08 to 2.51 Å and 3 Al at 2.23 to 2.44 Å, and one Al atom has moved 1.1 Å away from it. At a charge of +3, with two unpaired electrons and 57% of the atoms' spin on two N, it has 6 N at 2.19 to 2.59 Å and 4 Al at 2.49 to 2.52 Å, and 2 Al atoms have moved 0.9 Å away from it. At a charge of −1, it has 1 N at 2.05 Å and 3 Al at 2.20 to 2.40 Å, and one N atom has moved 1.1 Å away from it.", "At a charge of −3 it can rearrange, but the best such structure that was found misses being stable by 0.47 eV where it comes nearest: it has 1 N at 2.08 Å and 3 Al at 2.17 to 2.47 Å, and one Al atom has moved 1.3 Å away from it.", "The defect's own relaxation in DD-RSH-CAM gained 0.07 eV at +3, 0.06 eV at +2, 0.01 eV at +1, 0.02 eV at 0, 0.02 eV at −1, 0.02 eV at −2 and 0.02 eV at −3. With self-interaction taken out, the study in r²SCAN traps an electron 1.23 eV from the conduction-band bottom, at a charge of 0. Methods can differ by half an eV or more on such a carrier, even on one structure.", "At a charge of +2 the defect can capture an electron from the conduction-band bottom, which frees 5.47 eV. The atoms then move, by 2.6 amu^½ Å in mass-weighted distance, and give 0.86 eV to phonons, so the emission peaks at 4.61 eV. Of that relaxation, 0.23 eV is the correction for the cell's size, mostly for the ions' polarisation beyond it. The motion and its forces are only those within the cell. By the forces that set off that motion, the phonons' mean energy is 68 meV, and so the Huang–Rhys factor is 13. That makes the band 0.57 eV wide at half its height in the cold, and 0.61 eV at 300 K. The two states' parabolas cross 6.2 eV up, which is the classical barrier to capture without light. Any error in DD-RSH-CAM's gap passes into these energies. Stiff modes rule the phonons' mean energy, so the Huang–Rhys factor is a lower bound. This isn't the light of a transition within Ag's own d or f shells, which wasn't calculated. This hybrid's light, as it's calculated here, wasn't checked against measurement.", "Where Ag has a partly filled d or f shell, its levels are less sure, since its starting structures and spins come from semilocal functionals, and a hybrid too can misplace such a shell. That near the valence-band top, and at so high a charge, (+3/+2) may not lie in the gap at all, given the error of the correction for the cell's size.", "The charge 0 is stable by only 0.02 eV, which is within this method's error, so it may not be stable at all.", "The search can miss holes that are trapped on separate anions, and the hybrid was given a further start for them only where its notes say so, on one choice of atoms. So a state with several holes may lie lower than any here, by some tenths of an eV or more, which would move or add levels on the valence band's side."]}, "run_times": ["HSE06 single point, with a search for lower states, in our DFT code (64 atoms): 76 s on 8 vCPUs (AMD EPYC).", "HSE06 relaxation, with a search for lower states, in our DFT code, 3 runs (64 to 65 atoms): 37 to 482 s each on 8 vCPUs (AMD EPYC, Intel Xeon).", "HSE06 band edges of the host in our DFT code, 2 runs (4 atoms): 5 to 7 s each on 16 vCPUs (AMD EPYC, Intel Xeon).", "HSE06 relaxation of the host's own cell in our DFT code (4 atoms): 16 s on 8 vCPUs (Intel Xeon).", "HSE06 relaxation, with a search for lower states, in our DFT code, 8 runs (65 atoms): 11 to 19 s each on one H200.", "DD-RSH-CAM single point, with a search for lower states, in our DFT code, 2 runs (64 to 65 atoms): 66 to 127 s each on 8 vCPUs (AMD EPYC).", "DD-RSH-CAM relaxation, with a search for lower states, in our DFT code, 3 runs (64 to 65 atoms): 60 to 330 s each on 8 vCPUs (AMD EPYC, Intel Xeon).", "DD-RSH-CAM band edges of the host in our DFT code (4 atoms): 6 s on 16 vCPUs (AMD EPYC).", "DD-RSH-CAM relaxation of the host's own cell in our DFT code (4 atoms): 20 s on 8 vCPUs (Intel Xeon).", "DD-RSH-CAM relaxation, with a search for lower states, in our DFT code, 8 runs (65 atoms): 19 to 38 s each on one H200.", "HSE06 single point, with a search for lower states, in our DFT code (65 atoms): 16 s on one H200.", "HSE06 single point of a reference in our DFT code (1 atoms): 20 s on 8 vCPUs (AMD EPYC).", "r²SCAN single point, with a search for lower states, in our DFT code, 5 runs (64 to 65 atoms): 27 to 47 s each on 8 vCPUs (AMD EPYC, Intel Xeon).", "r²SCAN single point of a reference in our DFT code (1 atoms): 7 s on 8 vCPUs (AMD EPYC).", "G₀W₀ of the host in our DFT code (4 atoms): 4 s on 16 vCPUs (AMD EPYC).", "G₀W₀ of a doped supercell in our DFT code (65 atoms): 45 s on 16 vCPUs (Intel Xeon)."]}